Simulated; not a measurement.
{"formula": "PbO2", "space_group": "P4_2/mnm", "property": "Bader charges", "method": {"name": "r²SCAN, with Bader's analysis of the density", "program": "our DFT code", "known_error": "In our tests on over 100 crystals, our DFT code's and VASP's mean charges of an element differed by 0.01 e in the median, and by about 0.3 e at most, in perchlorates, where our DFT code's match a calculation with all the electrons."}, "notes": ["A Bader charge is not an oxidation state: in a salt it's usually smaller, and in an alloy it also counts how the atoms share the space.", "Our own script averages the atoms' charges, and gives any maximum of the density on a bond between two like atoms of a non-metal or metalloid to those atoms.", "Electrons between the atoms, as in an electride, count as an atom's unless the density has a maximum there.", "The values leave out spin–orbit coupling."], "caution": "The crystal's structure or ground state is in some doubt; see the notes after the results.", "structure": {"cell": {"a": 4.987, "c": 3.403}, "sites": [["Pb", "2a", 0, 0, 0], ["O", "4f", 0.3073, 0.3073, 0]], "relaxed_in": "r²SCAN", "starting_structure": "a calculated one from the Open Quantum Materials Database"}, "values": {"mean_charges_e": {"Pb": 2.2, "O": -1.1}, "mean_basin_volumes_Å3": {"Pb": 14.0, "O": 14.2}}, "ground_state": {"method": "r²SCAN", "program": "our DFT code", "energy_above_hull_meV_per_atom": 0, "magnetic_order": "none"}, "notes_on_the_results": {"notes": ["The remaining notes are on the crystal's structure and ground state.", "The crystal's relaxation began in space group Pnnm with 6 atoms in the primitive cell, and ended within 0.03 Å of the higher symmetry of space group P4_2/mnm.", "The ground state's bands, in r²SCAN, touch or overlap only slightly, and that functional can close a real gap."]}, "run_times": {"this_property": ["Our DFT code, r²SCAN single point with Bader charges (6 atoms, 980 k-points): 15 s on 4 vCPUs (AMD EPYC)."]}}